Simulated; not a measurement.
{"formula": "LiGaSe2", "space_group": "Pna2_1", "property": "electronic permittivity and Born charges", "method": {"name": "HSE06 perturbation theory, with the ions held, on the structure from r²SCAN", "program": "dft", "known_error": "In our tests of HSE06 on 19 crystals without moments, the electronic permittivity was typically 2% from the measured one, and at worst 35% too low."}, "notes": ["The indices and the reflectance, at normal incidence, hold well below the gap and above the vibrations, and the polarisability is by Clausius and Mossotti's relation. A single permittivity is a mean over directions, and the single index and the reflectance follow from the mean electronic permittivity. The principal indices are listed lowest first, and the birefringence is their spread.", "Tensors have x along a and y in the plane of a and b, and a Born tensor is that of the atom at its site's listed position, with a row for each direction of the field. An element's sites are numbered in the structure's order.", "The structure's stability wasn't tested in HSE06.", "The remaining notes are on the crystal's structure and ground state.", "The gap in r²SCAN is typically 20 to 30% too narrow, by our tests."], "structure": {"cell": {"a": 6.878, "b": 8.278, "c": 6.591}, "sites": [["Li", "4a", 0.0875, 0.1218, 0], ["Ga", "4a", 0.0729, 0.626, 0.0032], ["Se", "4a", 0.0662, 0.6184, 0.3704], ["Se", "4a", 0.0937, 0.1346, 0.3871]], "relaxed_in": "r²SCAN", "starting_structure": "a measured one from the Crystallography Open Database"}, "values": {"electronic_permittivity": 5.15, "refractive_index": 2.27, "principal_refractive_indices": [2.234, 2.284, 2.286], "birefringence": 0.052, "reflectance_below_the_gap": 0.151, "electronic_polarisability_Å3_per_formula_unit": 13.0, "electronic_permittivity_tensor": [[5.22, 0, 0], [0, 4.99, 0], [0, 0, 5.23]], "born_charges_e": [{"site": "Li", "mean": 1.03, "tensor": [[0.95, 0.18, 0.05], [-0.05, 1.1, 0.12], [-0.09, -0.12, 1.05]]}, {"site": "Ga", "mean": 2.61, "tensor": [[2.64, -0.53, -0.13], [0.3, 2.48, -0.51], [0.21, 0.46, 2.7]]}, {"site": "Se1", "mean": -1.8, "tensor": [[-1.37, -0.05, 0.13], [-0.28, -1.82, 0.4], [0.12, 0.39, -2.21]]}, {"site": "Se2", "mean": -1.84, "tensor": [[-2.22, 0.32, -0.09], [0.4, -1.75, -0.14], [-0.01, -0.12, -1.55]]}]}, "ground_state": {"method": "r²SCAN", "program": "dft", "energy_above_hull_meV_per_atom": 0, "magnetic_order": "none"}, "run_times": {"this_property": ["HSE06 single point (16 atoms, 3×3×3 k-mesh): 33 s on 16 vCPUs (AMD EPYC).", "HSE06 DFPT permittivity and Born charges with their ground state (16 atoms, 3×3×3 k-mesh, further k-points of its own for the field's response): 1.7 min on 32 vCPUs (AMD EPYC).", "Together these used 62 vCPU-minutes."]}}